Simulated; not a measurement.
{"formula": "Cs2MnO4", "space_group": "Pnma", "property": "band gap", "method": {"name": "HSE06, without phonons or spin–orbit coupling", "program": "dft", "known_error": "In our tests on 44 magnetic insulators of 3d metals, HSE06 missed the measured gap, mostly an edge of absorption, by 0.7 eV on average, and was usually too wide."}, "notes": ["HSE06 can hold up moments and open a false gap in a compound that is really a metal, as many with one d electron or a mixed valence are.", "The remaining notes are on the crystal's structure and ground state.", "r²SCAN+U can choose the wrong magnetic order, or give one to a crystal that really has none."], "caution": "The crystal's structure or ground state is in some doubt; see the notes after the results.", "structure": {"cell": {"a": 8.427, "b": 6.303, "c": 11.138}, "sites": [["Cs", "4c", 0.0145, 0.25, 0.1938], ["Cs", "4c", 0.3325, 0.25, 0.9099], ["Mn", "4c", 0.2642, 0.25, 0.5807], ["O", "4c", 0.2079, 0.25, 0.4392], ["O", "4c", 0.4583, 0.25, 0.5855], ["O", "8d", 0.1929, 0.0386, 0.6478]], "relaxed_in": "r²SCAN+U (U = 1.7 eV on Mn)", "starting_structure": "a measured one from the Crystallography Open Database"}, "values": {"band_gap_eV": 1.97, "gap_type": "direct", "valence_top_at": "Γ", "conduction_bottom_at": "Γ", "least_direct_gap_eV": 1.97, "sizes_of_the_largest_moments_within_atomic_spheres_μB": {"Mn": 0.82}}, "ground_state": {"method": "r²SCAN+U", "program": "dft", "energy_above_hull_meV_per_atom": 0, "band_gap_eV": 0.43, "magnetic_order": "ferromagnetic", "kind_of_order_is_decided_in_this_method": false}, "notes_on_the_results": {"notes": ["Both edges belong to the majority spin.", "The remaining notes are on the crystal's structure and ground state.", "The magnetic order is undecided, since the lowest states are too close to rank with confidence.", "The gap depends on the order: in r²SCAN+U and on the same k-points, another state, with opposed spins and no net moment, has a gap that is 0.20 eV wider."]}, "run_times": {"this_property": ["HSE06 single point (28 atoms, 18 k-points, spin-polarised): 3.6 min on 32 vCPUs (Intel Xeon)."]}}